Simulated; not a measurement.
{"formula": "Mn2TeS6", "space_group": "C2/m", "property": "magnetocrystalline anisotropy and orbital moments", "method": {"name": "r²SCAN with spin–orbit coupling, in the projected form, by second variation", "program": "dft", "known_error": "On insulators with first-row d³ or high-spin d⁵ ions in our tests, it missed the measured anisotropy by up to 0.35 meV per magnetic atom. On eight of those in the DFT code, second variation missed by up to 0.13 meV, which was half of that crystal's measured value, and gave the wrong sign for one with a tiny anisotropy. r²SCAN has no unique form for spins that can tilt. On 60 random magnets with small cells, in the DFT code but with older PAW data and coarser k-meshes, the spin–orbit part in its multicollinear form, which we trust less, differed from the projected form's by a median of 21%, and had the other sign for 6. In the projected form, second variation came within 10% of self-consistent runs for 56 of the 58 of those that had both."}, "notes": ["The anisotropy is for 0 K, and includes the dipolar energy. We haven't tested the orbital moments against measurements.", "An element's sites are numbered as they come in the structure.", "The remaining notes are on the crystal's structure and ground state.", "r²SCAN+rVV10 can choose the wrong magnetic order, or give one to a crystal that really has none."], "caution": "The crystal's structure or ground state is in some doubt; see the notes after the results.", "values": {"anisotropy_constant_MJ_per_m3": 0.083, "anisotropy_energy_meV_per_magnetic_atom": 0.048, "easy_axis": "[302]", "hard_axis": "[−0.04 0 1]", "direction_is_clear_of_the_known_error": false, "orbital_moments_μB": {"spins along [302]": {"Mn": 0.003}, "spins along b": {"Mn": 0.005}}}, "structure": {"cell": {"a": 15.129, "b": 3.488, "c": 7.239, "beta": 103.17}, "sites": [["Mn", "4i", 0.3295, 0, 0.6572], ["Te", "2a", 0, 0, 0], ["S", "4i", 0.1771, 0, 0.1234], ["S", "4i", 0.1724, 0, 0.5632], ["S", "4i", 0.4899, 0, 0.727]], "relaxed_in": "r²SCAN+rVV10", "starting_structure": "a calculated one from the Alexandria database"}, "ground_state": {"method": "r²SCAN+rVV10", "program": "dft", "energy_above_hull_meV_per_atom": 64, "magnetic_order": "antiferromagnetic"}, "notes_on_the_results": {"notes": ["In the calculated order, spins are parallel out to 5.99 Å, and opposed in all of the Mn–Mn pairs at 6.10 Å and in none at 6.24 Å. The real crystal's pattern can be another.", "Spin–orbit coupling is added to the collinear state by second variation. In r²SCAN the spin moments within atomic spheres are Mn ±2.94, S1 ±0.07, S2 ±0.14 μB. Without spin–orbit coupling, and on a rough k-mesh, the gap is about 0.3 eV.", "The easiest direction comes out as [302]. Spins along b cost 0.048 meV per magnetic atom more, and along [−0.04 0 1], the hardest, 0.078. The barrier between the first two is K = 0.083 MJ/m³, to within about 0.001 from the k-points and their smearing. K is less than semilocal functionals usually miss by in an insulator, so which direction is easier isn't settled.", "In meV per magnetic atom, the energy along b less that along [302] is made of +0.096 from spin–orbit coupling in second variation and −0.048 from the dipolar fields between the atoms (without a sample's shape). Half the change in each element's spin–orbit energy is Mn +0.049, Te +0.035, S +0.014. That splits what two elements cause together equally between them, and would add up to the first part if second order were exact.", "Orbital moments are means over a site's atoms, projected on orthogonalised (Löwdin) atomic orbitals, in second variation, and positive where parallel to the atom's spin.", "The dipolar part is summed over the spin density of the run without spin–orbit coupling. It leaves out each atom's field on itself, taking an atom to be all the points that lie nearest to it.", "In its projected form, r²SCAN sees the spin density only along the direction that is being tested, so a tilt of the spins away from that direction has no exchange field.", "The finest k-mesh has 384 points, with a smearing of 0.05 eV. The directions are compared by their free energies at that smearing. The PAW data and the cutoff, of 528 eV, are the defaults of the DFT code.", "The remaining notes are on the crystal's structure and ground state.", "Calculated moments can open a gap as narrow as this crystal's in one that is really a metal, as r²SCAN's do in TaSe₂, though a real gap may also be wider."]}, "run_times": {"this_property": ["r²SCAN single point (18 atoms, 48 k-points, spin-polarised): 19 s on 4 vCPUs (Intel Xeon).", "NumPy and SciPy, dipolar sum over the spin density: 9 s on 4 vCPUs (Intel Xeon).", "r²SCAN single point with force-theorem magnetic anisotropy, continued from the converged state, 2 runs (18 atoms, 48 k-points, spin-polarised): 89 s and 4.4 min (384-point k-mesh for the non-self-consistent bands) on 4 vCPUs (Intel Xeon).", "Together these used 25 vCPU-minutes."]}}